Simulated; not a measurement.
{"formula": "Li2AuGe", "space_group": "F-43m", "property": "plasma frequency and Fermi velocity", "method": {"name": "r²SCAN", "program": "The DFT code and BoltzTraP2 26.3.1", "known_error": "In our tests on 28 metals, its plasma frequencies missed the measured ones by 13% in the median and were mostly too high, most of all in the magnets Fe and FeSn, at 1.7 and 2.6 times the measured."}, "notes": ["BoltzTraP2 interpolated the bands from 120 irreducible k-points. The sums over the Fermi surface are at 300 K, without spin–orbit coupling. The plasma frequency is Drude's, unscreened. All electrons are taken to have one mean free path λ, which isn't calculated. Correlations that make electrons heavier are left out."], "values": {"plasma_frequency_eV": 6.92, "rms_fermi_velocity_1e5_m_per_s": 10.4, "resistivity_times_mean_free_path_1e-16_ohm_m2": 10.9}, "structure": {"cell": {"a": 6.176}, "sites": [["Li", "4a", 0, 0, 0], ["Li", "4c", 0.25, 0.25, 0.25], ["Au", "4b", 0.5, 0.5, 0.5], ["Ge", "4d", 0.75, 0.75, 0.75]], "relaxed_in": "r²SCAN", "starting_structure": "a measured one from the Crystallography Open Database"}, "ground_state": {"method": "r²SCAN", "program": "dft", "energy_above_hull_meV_per_atom": 0, "magnetic_order": "none"}, "notes_on_the_results": {"notes": ["On their own k-mesh, these sums have 0.25 states per eV and atom at the Fermi level."]}, "run_times": {"this_property": ["r²SCAN single point with band energies, 3 runs (4 atoms, 9×9×9 k-mesh): from 6 s (bands at 56 k-points) to 11 s (bands at 320 k-points) on 4 vCPUs (AMD EPYC), summing to 24 s.", "BoltzTraP2, band interpolation and Boltzmann transport, 2 runs (4 atoms, 3 bands): 7 s (120 irreducible k-points) and 10 s (56 irreducible k-points) on 4 vCPUs (AMD EPYC).", "Together these used 2.7 vCPU-minutes."]}}